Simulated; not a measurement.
{"formula": "LaSiO3F", "space_group": "P-62c", "property": "Raman spectrum", "method": {"name": "harmonic modes at Γ, from force constants, Born charges and Raman tensors by perturbation theory in r²SCAN, with Placzek's formula for a powder's areas at 532 nm and 300 K, off resonance", "program": "The DFT code, with our own scripts for the modes, their symmetries and their areas", "known_error": "In our tests on 40 insulators, half of 110 measured Raman lines were met within 1.4%, and nine in ten within 7%; the line of largest area was the one that is measured strongest in 8 of 10 crystals (whose spectra we took from memory), and no efficiency was set against a measured one."}, "notes": ["Strongest means of largest area. Widths aren't calculated, and a narrow line may stand taller.", "Only a few kinds of bond are examined in naming a mode's motion, so it may also stretch others.", "Polar modes are given at their transverse frequencies, with only the Raman area that is scattered within about 15 cm⁻¹ of those. Their longitudinal and oblique waves scatter at other frequencies, and are left out of the lines, the total and the shares.", "Stability away from Γ wasn't calculated.", "The remaining notes are on the crystal's structure and ground state.", "The gap in r²SCAN is typically 20 to 30% too narrow, by our tests."], "caution": "Some of these results are doubtful; see the notes after them.", "structure": {"cell": {"a": 7.082, "c": 10.892}, "sites": [["La", "6g", 0.3558, 0, 0], ["Si", "6h", 0.0468, 0.7751, 0.25], ["O", "6h", 0.2351, 0.0414, 0.25], ["O", "12i", 0.0772, 0.6815, 0.1232], ["F", "2a", 0, 0, 0], ["F", "4f", "1/3", "2/3", 0.5749]], "relaxed_in": "r²SCAN", "starting_structure": "a measured one from the Crystallography Open Database"}, "values": {"lines_allowed_by_symmetry": 44, "strongest_line_cm-1": 996, "strongest_line_percent_of_area": 10, "strongest_line_efficiency_1e-9_per_cm_per_sr": 18, "total_efficiency_1e-9_per_cm_per_sr": 180, "lines": [{"frequency_cm-1": 60, "symmetry": "E″", "area_percent_of_strongest": 9, "kinetic_energy_and_motion": "La 88%"}, {"frequency_cm-1": 81, "symmetry": "E′", "area_percent_of_strongest": 25, "kinetic_energy_and_motion": "La 81%"}, {"frequency_cm-1": 92, "symmetry": "E″", "area_percent_of_strongest": 36, "kinetic_energy_and_motion": "La 89%"}, {"frequency_cm-1": 117, "symmetry": "E″", "area_percent_of_strongest": "<1", "kinetic_energy_and_motion": "O 47%, La 45%"}, {"frequency_cm-1": 124, "symmetry": "E′", "area_percent_of_strongest": 6, "kinetic_energy_and_motion": "La 41%, O 35%, Si 23%"}, {"frequency_cm-1": 128, "symmetry": "E″", "area_percent_of_strongest": "<1", "kinetic_energy_and_motion": "O 75%, La 20%; bends Si₃O₉ groups"}, {"frequency_cm-1": 132, "symmetry": "A1′", "area_percent_of_strongest": 5, "kinetic_energy_and_motion": "La 65%, O 16%"}, {"frequency_cm-1": 152, "symmetry": "E′", "area_percent_of_strongest": 43, "kinetic_energy_and_motion": "O 39%, La 37%, Si 23%; shifts Si₃O₉ groups"}, {"frequency_cm-1": 181, "symmetry": "E″", "area_percent_of_strongest": 9, "kinetic_energy_and_motion": "O 57%, La 35%; stretches La–O"}, {"frequency_cm-1": 184, "symmetry": "E′", "area_percent_of_strongest": 3, "kinetic_energy_and_motion": "La 70%, O 19%"}, {"frequency_cm-1": 201, "symmetry": "A1′", "area_percent_of_strongest": 4, "kinetic_energy_and_motion": "O 36%, La 34%, Si 17%"}, {"frequency_cm-1": 204, "symmetry": "E″", "area_percent_of_strongest": 62, "kinetic_energy_and_motion": "O 73%, F 19%; stretches La–O"}, {"frequency_cm-1": 225, "symmetry": "E″", "area_percent_of_strongest": 17, "kinetic_energy_and_motion": "O 67%, F 16%; stretches La–O"}, {"frequency_cm-1": 246, "symmetry": "E′", "area_percent_of_strongest": 14, "kinetic_energy_and_motion": "F 49%, O 41%; stretches La–F"}, {"frequency_cm-1": 251, "symmetry": "A1′", "area_percent_of_strongest": 58, "kinetic_energy_and_motion": "F 72%"}, {"frequency_cm-1": 263, "symmetry": "E′", "area_percent_of_strongest": 11, "kinetic_energy_and_motion": "O 62%, F 21%, Si 17%; bends Si₃O₉ groups"}, {"frequency_cm-1": 291, "symmetry": "E″", "area_percent_of_strongest": 14, "kinetic_energy_and_motion": "F 68%, O 22%; stretches La–F"}, {"frequency_cm-1": 292, "symmetry": "E′", "area_percent_of_strongest": 7, "kinetic_energy_and_motion": "F 66%, O 26%; stretches La–F"}, {"frequency_cm-1": 297, "symmetry": "E″", "area_percent_of_strongest": 31, "kinetic_energy_and_motion": "F 70%, O 20%; stretches La–F"}, {"frequency_cm-1": 298, "symmetry": "E′", "area_percent_of_strongest": 26, "kinetic_energy_and_motion": "F 50%, O 40%; stretches La–F"}, {"frequency_cm-1": 303, "symmetry": "E″", "area_percent_of_strongest": 73, "kinetic_energy_and_motion": "F 55%, O 42%; stretches La–F and La–O"}, {"frequency_cm-1": 308, "symmetry": "E′", "area_percent_of_strongest": 51, "kinetic_energy_and_motion": "F 46%, O 41%; stretches La–F"}, {"frequency_cm-1": 335, "symmetry": "A1′", "area_percent_of_strongest": 39, "kinetic_energy_and_motion": "O 87%; bends Si₃O₉ groups"}, {"frequency_cm-1": 361, "symmetry": "E′", "area_percent_of_strongest": 27, "kinetic_energy_and_motion": "O 72%, F 20%; bends Si₃O₉ groups"}, {"frequency_cm-1": 367, "symmetry": "E″", "area_percent_of_strongest": 61, "kinetic_energy_and_motion": "O 75%, F 17%; bends Si₃O₉ groups"}, {"frequency_cm-1": 390, "symmetry": "E′", "area_percent_of_strongest": "<1", "kinetic_energy_and_motion": "O 55%, Si 25%, F 20%; bends Si₃O₉ groups"}, {"frequency_cm-1": 392, "symmetry": "E″", "area_percent_of_strongest": 20, "kinetic_energy_and_motion": "O 59%, F 26%; bends Si₃O₉ groups"}, {"frequency_cm-1": 439, "symmetry": "E′", "area_percent_of_strongest": 10, "kinetic_energy_and_motion": "O 71%, Si 26%; bends Si₃O₉ groups"}, {"frequency_cm-1": 458, "symmetry": "E′", "area_percent_of_strongest": 4, "kinetic_energy_and_motion": "O 76%; bends Si₃O₉ groups"}, {"frequency_cm-1": 459, "symmetry": "E″", "area_percent_of_strongest": 17, "kinetic_energy_and_motion": "O 72%, Si 28%; bends Si₃O₉ groups"}, {"frequency_cm-1": 461, "symmetry": "A1′", "area_percent_of_strongest": 3, "kinetic_energy_and_motion": "O 54%, Si 45%; bends Si₃O₉ groups"}, {"frequency_cm-1": 502, "symmetry": "E″", "area_percent_of_strongest": 13, "kinetic_energy_and_motion": "O 70%, Si 20%; bends Si₃O₉ groups"}, {"frequency_cm-1": 549, "symmetry": "A1′", "area_percent_of_strongest": 41, "kinetic_energy_and_motion": "O 97%; bends Si₃O₉ groups"}, {"frequency_cm-1": 574, "symmetry": "A1′", "area_percent_of_strongest": 65, "kinetic_energy_and_motion": "Si 57%, O 42%; stretches Si–O symmetrically"}, {"frequency_cm-1": 692, "symmetry": "E′", "area_percent_of_strongest": "<1", "kinetic_energy_and_motion": "Si 63%, O 37%; stretches Si–O"}, {"frequency_cm-1": 696, "symmetry": "E′", "area_percent_of_strongest": "<1", "kinetic_energy_and_motion": "Si 61%, O 39%; stretches Si–O"}, {"frequency_cm-1": 893, "symmetry": "A1′", "area_percent_of_strongest": 2, "kinetic_energy_and_motion": "O 83%, Si 17%; stretches Si–O antisymmetrically"}, {"frequency_cm-1": 912, "symmetry": "E′", "area_percent_of_strongest": 18, "kinetic_energy_and_motion": "O 68%, Si 32%; stretches Si–O"}, {"frequency_cm-1": 931, "symmetry": "E′", "area_percent_of_strongest": 8, "kinetic_energy_and_motion": "O 70%, Si 30%; stretches Si–O"}, {"frequency_cm-1": 960, "symmetry": "E′", "area_percent_of_strongest": 1, "kinetic_energy_and_motion": "O 90%; stretches Si–O"}, {"frequency_cm-1": 965, "symmetry": "E′", "area_percent_of_strongest": "<1", "kinetic_energy_and_motion": "O 90%; stretches Si–O"}, {"frequency_cm-1": 996, "symmetry": "A1′", "area_percent_of_strongest": 100, "kinetic_energy_and_motion": "O 72%, Si 28%; stretches Si–O symmetrically"}, {"frequency_cm-1": 1025, "symmetry": "E″", "area_percent_of_strongest": 54, "kinetic_energy_and_motion": "O 53%, Si 47%; stretches Si–O antisymmetrically"}, {"frequency_cm-1": 1047, "symmetry": "E″", "area_percent_of_strongest": 7, "kinetic_energy_and_motion": "O 55%, Si 45%; stretches Si–O antisymmetrically"}], "optical_modes_by_where_symmetry_allows_them": {"Raman": "9A1′ + 16E″", "infrared": "8A2″", "Raman and infrared": "19E′", "neither Raman nor infrared": "7A1″ + 11A2′"}, "mean_electronic_permittivity": 3.11}, "ground_state": {"method": "r²SCAN", "program": "dft", "energy_above_hull_meV_per_atom": 0, "magnetic_order": "none"}, "notes_on_the_results": {"notes": ["The line at 303 cm⁻¹ is 73% as strong as the strongest, so the calculation's error could make them change places.", "In the vibration at 996 cm⁻¹, with the largest move of an atom taken as 0.1 Å, the first-order changes of length include −0.06 to +0.13 Å for Si–O (1.59 to 1.68 Å long, and changing most at 1.59) and −0.09 to 0.00 Å for La–O (2.48 to 2.91 Å long, and changing most at 2.48).", "For the three strongest lines, the sites with at least 15% of the kinetic energy are: O2 (71%) and Si (28%) in the A1′ line at 996 cm⁻¹; F2 (30%), F1 (25%), O1 (25%) and O2 (17%) in the E″ line at 303 cm⁻¹; Si (57%) and O2 (34%) in the A1′ line at 574 cm⁻¹. An element's sites are numbered in the structure's order."]}, "run_times": {"this_property": ["r²SCAN DFPT Γ-point phonons, permittivity and Born charges with their ground state (36 atoms, 48 k-points, further k-points of its own for the field's response): 2.5 min on 16 vCPUs (AMD EPYC).", "r²SCAN DFPT Raman tensors and χ⁽²⁾ with their ground state (36 atoms, 18 k-points, further k-points of its own for the field's response): 84 s on 16 vCPUs (AMD EPYC).", "Together these used 63 vCPU-minutes."]}}